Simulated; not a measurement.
{"film": "amorphous InGaZnO₄ of low density (4.75 g/cm³)", "defect": "one added H", "method": "Plane-wave PAW DFT in VASP 6.6.1, with the potentials In_d, Ga_d_GW, Zn, O and H, at 450 eV, in a periodic amorphous cell of about 72 metal atoms, made self-consistent at the one k-point (¼, ¼, ¼). Each run begins with a rough one in PBEsol, which in a charged cell gives a BRMIX warning, as it starts from neutral atoms. Every run is a single point at a structure that r²SCAN relaxed in our DFT code, in a cell that a learned potential had quenched. A defect's structure is a minimum from a search about one site. It needn't be the lowest there, nor its charge the stable one. The cell has one defect for about 100 O, and a uniform background cancels any charge. Its O are matched to the perfect film's by the least movement, which also names any vacant site, and a distance from the defect is from the nearest of that site and its H. r²SCAN and LAK are meta-GGAs, and HSE06 is a screened hybrid. A quadrupole coupling, as NMR sees it, is C_Q = eQV_zz/h, where V_zz is the largest principal value in size of the electric field gradient at the nucleus, with the atoms at rest and no spin. η is that tensor's asymmetry, from 0 to 1, and near 1 the sign of C_Q means little. Q is 2.85783 for ²H, −25.58 for ¹⁷O, 772 for ¹¹⁵In, 107 for ⁷¹Ga and 122 for ⁶⁷Zn, in mb (Pyykkö, Mol. Phys. 116, 1328, 2018), the last good to 8%. The cores are frozen, so their polarisation is left out. The atoms described are any H, any hydroxyl's O, the nearest metal to any H on metal and, where electrons are trapped, the nearby metal or pair of metals whose spheres gain most s electrons in r²SCAN. Beside an H, those must also match the metals that hold the electrons in our DFT code. If that leaves no O or no metal, the most changed one is added, which is that within 4 Å whose 1s level the defect moves most, up or down. In, Ga and Zn count as bonded to O within 2.65, 2.35 and 2.5 Å, and to H within 2.45, 2.2 and 2.25, and H to O within 1.3.", "film's_making": "The film is modelled by 8 cubic, periodic and stoichiometric cells of 168 atoms, with no surface and no hydrogen of their own. A learned potential cooled each from a melt, at 10 K/ps from 1,900 to 700 K, in a swollen box that it then released, which left it less dense, with wider voids. r²SCAN relaxed the cells to zero pressure, though a cube keeps a shear stress of about 1 GPa, and aged them: it put a vacancy (neutral, and +2) or a proton at each O, or a hydride beside each metal atom, relaxed, undid that and relaxed again, and kept any form that was over 0.04 eV lower with no O–O or metal–metal bond. A wider search can still find lower ones. A sputtered or ALD film isn't made so, and its structure may differ.", "known_errors": "Against PySCF's r²SCAN with all electrons in 11 small molecules, the gradients at In, Ga and Zn were on average 10 to 12% too small with the usual potentials, and 2 to 4% with semicore ones, which free the next s and p shells. With either they were about 4% too small at O, and 3% too large at H. In four cells of amorphous InGaZnO₄, semicore potentials raised In's by 10%, Ga's by 9% and Zn's by 4%. No value here is corrected for that. In five defects' cells with the usual potentials, a cutoff of 600 eV or four k-points moved an element's in r²SCAN by under 1% on average. No larger cell was tried, and no second code has repeated a film.", "lab_check": "Against seven measured couplings of Zn, Ga and O in crystalline oxides and hydroxides, r²SCAN's median miss was 20%, which misses our bar of 15%, LAK's 20% and HSE06's 18%. r²SCAN's were 20 to 26% too small at three Ga, 43% at the one Zn, and up to 17% too large at three O. With semicore potentials, which we tried afterwards, its median miss was 18%. We found none at In or H, or in a film.", "series": "Quadrupole couplings: added H atoms in amorphous InGaZnO₄ of low density (4.75 g/cm³)", "cell": {"name": "cell 7, site 148", "atoms_with_no_defect": "In24 Ga24 Zn24 O96", "side_Å": 13.74, "film's_density_g/cm³": 4.75}, "charge": "−1", "hydrogen_is": "a hydroxyl", "atoms_within_4_Å_of_the_defect_or_described_below,_by_their_numbers_in_this_cell,_xyz_in_Å": "H 168: 0.00 0.00 0.00; O 91: 0.54 -0.51 0.68; O 136: -0.44 0.79 -1.29; Ga 24: -0.34 -0.62 2.28; In 23: -0.04 -1.38 -2.07; In 17: 0.80 2.45 -0.40; O 148: -0.41 2.30 1.33; In 16: 2.73 -0.19 0.35; O 163: -2.11 -0.06 2.02; Ga 44: -2.14 1.71 1.30; O 117: 2.51 1.47 -0.91; Ga 46: -2.15 1.10 -1.87; O 80: 2.30 -1.50 -1.34; Zn 52: 1.10 2.00 2.58; O 125: -2.80 2.03 -0.43; O 152: 2.63 0.97 2.08; O 166: -0.07 -2.39 2.78; O 78: 0.09 0.53 3.67; O 167: 1.05 -0.37 -3.64; O 158: 2.86 -2.18 1.40", "about_this_form": ["In r²SCAN this form's highest filled level lies over the conduction edge or within 0.3 eV of it, so in a larger cell the band may take its electrons.", "Its H is bonded as at charge +1, and metals nearby trap the two further electrons. Except in Ga-rich films with no In, such forms nearly always lie over their site's form at +1 in HSE06, even with the Fermi level at the conduction edge."], "nuclei": [{"nucleus": "²H of atom 168", "is": "a hydroxyl's H", "neighbours_(and_how_many_O_each_metal_has)": "nearest O at 1.006 and 1.58 Å; its O has Ga at 1.82 Å (4 O), In at 2.24 Å (6 O)", "C_Q_MHz": {"r²SCAN": 0.171, "LAK": 0.167, "HSE06": 0.171}, "η": {"r²SCAN": 0.06, "LAK": 0.06, "HSE06": 0.06}}, {"nucleus": "¹⁷O of atom 91", "is": "a hydroxyl's O", "neighbours_(and_how_many_O_each_metal_has)": "Ga at 1.82 Å (4 O), In at 2.24 Å (6 O); H at 1.006 Å", "from_the_defect_Å": 1.01, "in_the_perfect_film": "Ga at 1.82 Å (4 O), In at 2.12 Å (5 O), In at 2.24 Å (6 O)", "moved_from_there_Å": 0.19, "in_the_perfect_film_in_r²SCAN": {"C_Q_MHz": -5.32, "η": 0.9}, "C_Q_MHz": {"r²SCAN": 5.41, "LAK": 5.3, "HSE06": 5.55}, "η": {"r²SCAN": 0.77, "LAK": 0.86, "HSE06": 0.74}}, {"nucleus": "¹¹⁵In of atom 23", "is": "a metal with a share of the trapped electrons", "neighbours": "O at 2.16, 2.34 and 2.46 Å; nearest metal Zn at 2.99 Å", "from_the_defect_Å": 2.49, "in_the_perfect_film": "O at 2.05, 2.07, 2.12, 2.16 and 2.20 Å; nearest metal Zn at 2.96 Å", "moved_from_there_Å": 1.68, "s_electrons_gained_in_r²SCAN": 0.35, "in_the_perfect_film_in_r²SCAN": {"C_Q_MHz": 363, "η": 0.17}, "C_Q_MHz": {"r²SCAN": -329, "LAK": -325, "HSE06": -339}, "η": {"r²SCAN": 0.35, "LAK": 0.34, "HSE06": 0.34}}], "other_atoms_within_4_Å": {"columns": "the atom (and its neighbours), its distance from the defect in Å, C_Q in MHz in the perfect film in r²SCAN, the same here in r²SCAN, LAK and HSE06, and η here in r²SCAN", "rows": ["O 136 (In2Ga, was In2Ga2) 1.58 3.58 4.47 4.15 4.63 0.57", "Ga 24 (4 O) 2.39 13.0 -12.2 -12.1 -12.7 0.99", "In 17 (5 O) 2.61 -162 -175 -175 -186 0.72", "O 148 (InGaZn) 2.69 5.40 -5.22 -4.92 -5.42 1.00", "In 16 (6 O) 2.76 -165 224 222 238 0.32", "O 163 (Ga2Zn) 2.92 4.76 4.49 4.16 4.64 0.23", "Ga 44 (4 O) 3.03 -18.2 -21.3 -21.4 -22.2 0.95", "O 117 (In2Zn, was In3Zn) 3.05 2.61 4.40 4.06 4.62 0.77", "Ga 46 (4 O) 3.06 26.7 16.8 16.8 17.6 0.75", "O 80 (In2GaZn) 3.06 2.64 1.85 1.74 2.06 0.82", "Zn 52 (4 O) 3.45 15.7 19.4 19.8 20.1 0.41", "O 125 (InGa2) 3.48 4.77 4.40 3.97 4.60 0.52", "O 152 (InZn2) 3.49 5.52 5.67 5.29 5.88 0.31", "O 166 (InGa2) 3.66 5.33 5.23 4.89 5.42 0.62", "O 78 (Ga2Zn2) 3.71 -2.97 -2.89 -2.81 -3.01 0.45", "O 167 (InGaZn) 3.80 4.07 4.55 4.23 4.72 0.61", "O 158 (InGa2Zn) 3.86 -3.42 -3.42 -3.24 -3.56 0.93"]}, "run_times": ["r²SCAN ground state, with core levels and field gradients, in VASP, 2 runs (168 to 169 atoms): 782 to 931 s each on 16 vCPUs (AMD EPYC, Intel Xeon).", "LAK ground state, with core levels and field gradients, in VASP (169 atoms): 1,056 s on 16 vCPUs (Intel Xeon).", "HSE06 ground state, with core levels and field gradients, in VASP (169 atoms): 2,940 s on 16 vCPUs (Intel Xeon)."]}